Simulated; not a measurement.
{"material": "P4₂/n Nb₃Si(100) on Fm-3m Pt(111)", "family": "joints between two conductors", "design": {"substrate": "Pt", "film": "Nb3Si", "fit": 1}, "method": "One abrupt interface between two stoichiometric slabs in vacuum, at 0 K, with the film strained to the substrate. Indices are on the axes of each space group's standard setting. Each crystal was relaxed beforehand in r²SCAN+rVV10 in VASP. The learned potential PET-MAD ranked its faces and endings, and with D3 chose the arrangement, and but for magnetic metals and some other magnets set the film's thinning and inner displacements and each slab's far face, which DFT holds as they are. r²SCAN+rVV10 in our DFT code (PAW, 480 eV, dipole correction) relaxed up to 6 Å on each side of the interface, and the same atoms of each slab alone, for up to three pairs of endings. The values are those of the pair with the highest work of separation less the cost of its two cuts, which is the potential's less what the bare slabs gain in DFT.", "check_against_measurements": {"summary": "The works were compared with published values for 30 pairs. The 6 pairs of solid elements, whose values rest on estimated surface energies, were 0.27 J/m² off (root mean square), but the 24 of a metal on a carbide, nitride or boride, mostly measured as liquid drops and then raised by 28% (the median by which the solid metals' calculated surface energies exceed their liquids' measured surface tensions), were 1.3 J/m² too high on average, and their differences hardly beat predicting none (1.15 against 1.26 J/m²). The work functions of 41 faces, nearly all of elements, were 0.31 eV off, and 0.11 eV too low on average. Works between other compounds, and the distance, are unchecked. About a fifth of the library was added after this comparison: most of its magnets, ordered alloys and semimetals, every crystal of over 24 atoms, and those with Pr, Nd or a noble gas.", "properties": {"work of separation": {"bar": "missed, with an error in a change of 1.18 J/m², against a bar of 0.45 and 1.44 for predicting no change", "least_change_taken_as_resolved": "1.45 J/m²"}, "contact potential": {"bar": "missed, with an error in a change of 0.41 eV, against a bar of 0.30 and 0.82 for predicting no change", "least_change_taken_as_resolved": "0.45 eV"}}}, "warnings": ["Only those faces of Nb₃Si that have small cells were tried, so it may have one of lower energy.", "Nothing tests how far the two crystals would react in time, or whether this interface could be grown. Other faces, endings or oxygen contents can give very different values."], "caution": "Some of these results are doubtful; see the notes after them.", "substrate": {"formula": "Pt", "space_group": "Fm-3m", "lattice_lengths_A": [3.935, 3.935, 3.935], "face": "(111)", "cells_in_the_ending": 1, "outer_planes_before_relaxing": "Pt, Pt at 2.3 Å", "bare_work_function_eV": 5.85}, "film": {"formula": "Nb3Si", "space_group": "P4_2/n", "lattice_lengths_A": [10.206, 10.206, 5.192], "face": "(100)", "cells_in_the_ending": 1, "outer_planes_before_relaxing": "Nb₂, NbSi at 0.8 Å, NbSi at 1.2 Å, Nb₂ at 1.9 Å", "on_the_relaxed_bare_face": "each element's outermost atom lies at a depth of 0.0 Å for Nb and 0.3 Å for Si", "note": "The lattice lengths are the unstrained crystal's, and the bare levels the strained film's.", "bare_work_function_eV": 3.72}, "fit": "2 cells of Nb₃Si(100) on 15 of Pt(111), with [001] along [3-41], in 100.6 Å² and 186 atoms; the film is strained by −0.5% and −4.6% in the plane and +2.8% along its normal", "values": {"work_of_separation_J_per_m2": 5.4, "shortest_distance_across_A": 2.37, "contact_potential_eV": -2.13}, "standard_errors": {"work_of_separation_J_per_m2": 0.05}, "definitions": {"work_of_separation_J_per_m2": "The energy to part the interface into two relaxed slabs, with the film still strained.", "shortest_distance_across_A": "The shortest distance between an atom of the substrate and one of the film.", "contact_potential_eV": "The film's work function less the substrate's, on the bare faces that join.", "standard_errors": "Rough allowances for tied endings, a field in a slab, charge in r²SCAN's bands or a semimetal's gap on the k-mesh. They aren't statistical, and leave out the method's own error."}, "search": ["the learned potential PET-MAD, with D3's dispersion, relaxed 48 placings of 3 pairs of endings, and has a work of separation of 5.59 J/m² for this one", "Nb₃Si ends, before relaxing and in one cell of its face, in Nb₂, NbSi at 0.8 Å, NbSi at 1.2 Å, Nb₂ at 1.9 Å"], "other_endings": ["in the same DFT with Nb₃Si ending in Nb, Nb₂Si at 0.6 Å, Nb₂Si at 1.5 Å, Nb at 2.1 Å, which ranks 0.10 J/m² behind: contact potential −2.14 eV and work of separation 5.30 J/m², with a bare work function of 3.71 eV for Nb₃Si and Si–Pt nearest across (its joined cell's furthest atom, of Pt, moved 2.00 Å; less sure, for a rearranged joined cell)", "in the same DFT with Nb₃Si ending in NbSi, Nb at 0.6 Å, Nb₂ at 1.2 Å, NbSi at 1.9 Å (the cut goes through a plane of Nb₂Si, and leaves it partly filled, with NbSi), which ranks 0.37 J/m² behind: contact potential −1.46 eV and work of separation 5.02 J/m², with a bare work function of 4.38 eV for Nb₃Si and Si–Pt nearest across (its joined cell's furthest atom, of Pt, moved 2.16 Å; less sure, for a rearranged joined cell)", "another pair of endings ties with the first, in this ranking or in the potential's alone, so its values could have come first"], "bonding": "shortest distance across 2.37 Å (Si–Pt, the film's atom first); contacts within 1.17 times their covalent radii and 0.7 Å of both atoms' shortest: Si–Pt 9.9 per nm² at 2.37–2.52 Å, Nb–Pt 44.7 per nm² at 2.60–3.02 Å", "structure": {"cell_A": [[-2.783, 9.64, 0.0], [-9.74, -2.41, 0.0], [0.0, 0.0, 43.2]], "symbols": "Pt Pt Pt Pt Pt Pt Pt Pt Pt Pt Pt Pt Pt Pt Pt Pt Pt Pt Pt Pt Pt Pt Pt Pt Pt Pt Pt Pt Pt Pt Pt Pt Pt Pt Pt Pt Pt Pt Pt Pt Pt Pt Pt Pt Pt Pt Pt Pt Pt Pt Pt Pt Pt Pt Pt Pt Pt Pt Pt Pt Pt Pt Pt Pt Pt Pt Pt Pt Pt Pt Pt Pt Pt Pt Pt Pt Pt Pt Pt Pt Pt Pt Pt Pt Pt Pt Pt Pt Pt Pt Nb Nb Si Nb Nb Si Nb Nb Nb Nb Si Nb Nb Si Nb Nb Nb Nb Si Nb Nb Si Nb Nb Nb Nb Si Nb Nb Si Nb Nb Nb Nb Si Nb Nb Si Nb Nb Nb Nb Si Nb Nb Si Nb Nb Nb Nb Si Nb Nb Si Nb Nb Nb Nb Si Nb Nb Si Nb Nb Nb Nb Si Nb Nb Si Nb Nb Nb Nb Si Nb Nb Si Nb Nb Nb Nb Si Nb Nb Si Nb Nb Nb Nb Si Nb Nb Si Nb Nb", "substrate_atoms": 90, "positions_from_the_learned_potential_A": [[-6.96, 0.81, 7.56], [-8.35, 1.61, 9.85], [-5.57, 0.0, 12.1], [-6.93, 0.79, 14.41], [-8.23, 1.6, 16.69], [-6.98, 0.83, 19.14], [-8.35, 3.22, 7.56], [-9.74, 4.02, 9.85], [-6.96, 2.41, 12.1], [-8.32, 3.22, 14.43], [-9.71, 4.07, 16.85], [-9.28, 2.36, 18.98], [-9.74, 5.63, 7.56], [-11.13, 6.43, 9.85], [-8.35, 4.82, 12.1], [-9.74, 5.6, 14.4], [-11.23, 6.38, 16.65], [-11.05, 4.4, 19.81], [-4.17, 0.81, 7.56], [-5.56, 1.61, 9.85], [-2.78, 0.0, 12.1], [-4.18, 0.82, 14.37], [-5.58, 1.68, 16.79], [-4.31, 0.72, 18.96], [-5.56, 3.22, 7.56], [-6.96, 4.02, 9.85], [-4.17, 2.41, 12.1], [-5.6, 3.2, 14.41], [-7.01, 4.1, 16.88], [-7.04, 3.42, 20.34], [-6.96, 5.63, 7.56], [-8.35, 6.43, 9.85], [-5.57, 4.82, 12.1], [-7.01, 5.6, 14.39], [-8.42, 6.52, 16.77], [-8.36, 5.45, 19.18], [-8.35, 8.04, 7.56], [-6.96, -0.8, 9.85], [-6.96, 7.23, 12.1], [-8.39, 8.02, 14.43], [-6.95, -0.79, 16.88], [-5.65, -1.27, 20.38], [-1.39, 0.81, 7.56], [-2.78, 1.61, 9.85], [-0.0, 0.0, 12.1], [-1.39, 0.89, 14.32], [-2.84, 1.73, 16.68], [-1.58, 0.43, 18.64], [-2.78, 3.22, 7.56], [-4.17, 4.02, 9.85], [-1.39, 2.41, 12.1], [-2.77, 3.26, 14.4], [-4.28, 4.03, 16.64], [-4.1, 3.27, 20.1], [-4.17, 5.63, 7.56], [-5.56, 6.43, 9.85], [-2.78, 4.82, 12.1], [-4.21, 5.61, 14.31], [-5.62, 6.52, 16.62], [-5.67, 5.35, 18.97], [-5.56, 8.04, 7.56], [-4.17, -0.8, 9.85], [-4.17, 7.23, 12.1], [-5.65, 8.01, 14.3], [-4.22, -0.76, 16.73], [-5.55, 8.16, 20.12], [-8.35, -1.6, 7.56], [-9.74, -0.8, 9.85], [-9.74, 7.23, 12.1], [-8.35, -1.58, 14.42], [-9.69, -0.81, 16.87], [-10.45, 7.18, 19.0], [-9.74, 0.81, 7.56], [-1.39, 4.02, 9.85], [-8.35, 0.0, 12.1], [-9.68, 0.81, 14.4], [-1.21, 3.96, 16.72], [-9.54, -0.39, 19.72], [-11.13, 3.22, 7.56], [-2.78, 6.43, 9.85], [-9.74, 2.41, 12.1], [-11.04, 3.18, 14.31], [-2.65, 6.33, 16.38], [-2.8, 4.92, 18.59], [-2.78, 8.04, 7.56], [-4.17, 8.84, 9.85], [-11.13, 4.82, 12.1], [-2.77, 8.04, 14.29], [-4.26, 8.88, 16.35], [-3.62, 7.45, 18.49], [-1.21, 0.19, 35.64], [-10.21, 4.46, 34.94], [-3.16, 7.45, 35.29], [-6.27, 8.01, 34.83], [-3.46, 0.92, 34.22], [-8.38, 6.31, 34.45], [-11.34, 6.78, 34.06], [-6.17, -0.91, 33.67], [-4.42, 8.4, 33.02], [-0.71, 1.62, 32.97], [-4.05, -0.61, 32.31], [-6.78, 6.49, 32.23], [-9.56, 5.98, 32.02], [-8.08, -1.41, 31.95], [-2.49, 1.12, 31.18], [-2.77, 8.83, 31.09], [-5.98, -0.82, 30.6], [-5.7, 8.13, 30.13], [-7.99, 6.45, 29.94], [-9.4, -0.52, 29.88], [-10.42, 7.08, 29.08], [-3.49, 7.34, 29.02], [-5.78, 5.66, 28.83], [-1.37, 0.14, 28.37], [-8.67, 5.02, 27.85], [-7.62, 7.86, 27.77], [-9.0, -1.55, 27.13], [-11.65, 5.5, 26.98], [-4.73, 7.25, 26.74], [-3.27, -0.1, 26.57], [-9.5, 7.39, 25.95], [-7.06, 5.41, 25.84], [-1.05, 0.2, 25.35], [-9.95, 4.64, 24.88], [-3.03, 7.44, 24.73], [-6.66, 8.0, 24.64], [-3.48, 0.94, 23.86], [-8.42, 6.35, 23.74], [-11.32, 6.81, 23.57], [-6.32, -0.85, 23.2], [-4.4, 8.37, 22.73], [-0.57, 1.6, 22.59], [-4.04, -0.74, 22.05], [-6.85, 6.21, 21.4], [-9.63, 6.04, 21.48], [-7.95, -1.32, 21.25], [-2.59, 1.18, 20.9], [-2.79, 8.94, 20.57], [-2.6, 5.01, 35.64], [-8.82, -0.36, 34.94], [-1.77, 2.63, 35.29], [-4.88, 3.19, 34.83], [-4.86, 5.74, 34.22], [-6.99, 1.49, 34.45], [-9.95, 1.96, 34.06], [-7.56, 3.91, 33.67], [-3.03, 3.58, 33.02], [-2.1, 6.44, 32.97], [-5.44, 4.21, 32.31], [-5.39, 1.67, 32.23], [-8.17, 1.16, 32.02], [-9.48, 3.41, 31.95], [-3.88, 5.94, 31.18], [-1.38, 4.01, 31.09], [-7.37, 4.0, 30.6], [-4.31, 3.31, 30.13], [-6.6, 1.63, 29.94], [-10.79, 4.3, 29.88], [-9.03, 2.26, 29.08], [-2.09, 2.52, 29.02], [-4.38, 0.84, 28.83], [-2.76, 4.96, 28.37], [-7.28, 0.2, 27.85], [-6.23, 3.04, 27.77], [-10.39, 3.27, 27.13], [-10.26, 0.68, 26.98], [-3.34, 2.43, 26.74], [-4.66, 4.72, 26.57], [-8.11, 2.58, 25.95], [-5.66, 0.6, 25.85], [-2.44, 5.03, 25.35], [-8.56, -0.18, 24.89], [-1.62, 2.61, 24.73], [-5.28, 3.19, 24.62], [-4.89, 5.77, 23.82], [-7.05, 1.54, 23.76], [-9.93, 2.0, 23.57], [-7.7, 3.96, 23.15], [-3.04, 3.55, 22.78], [-1.98, 6.42, 22.59], [-5.42, 4.09, 21.97], [-5.47, 1.41, 21.49], [-8.25, 1.21, 21.5], [-9.36, 3.49, 21.22], [-3.93, 6.0, 20.82], [-1.42, 4.0, 20.64]], "relaxed_positions_A": [[-6.96, 0.81, 7.56], [-8.35, 1.61, 9.85], [-5.57, 0.0, 12.1], [-6.92, 0.78, 14.38], [-8.24, 1.6, 16.65], [-6.97, 0.82, 19.12], [-8.35, 3.22, 7.56], [-9.74, 4.02, 9.85], [-6.96, 2.41, 12.1], [-8.32, 3.2, 14.41], [-9.68, 4.05, 16.78], [-9.28, 2.35, 18.91], [-9.74, 5.63, 7.56], [-11.13, 6.43, 9.85], [-8.35, 4.82, 12.1], [-9.74, 5.6, 14.38], [-11.2, 6.42, 16.6], [-11.08, 4.35, 19.83], [-4.17, 0.81, 7.56], [-5.56, 1.61, 9.85], [-2.78, 0.0, 12.1], [-4.17, 0.82, 14.35], [-5.56, 1.65, 16.71], [-4.29, 0.73, 18.91], [-5.56, 3.22, 7.56], [-6.96, 4.02, 9.85], [-4.17, 2.41, 12.1], [-5.6, 3.21, 14.37], [-6.98, 4.08, 16.81], [-6.95, 3.41, 20.35], [-6.96, 5.63, 7.56], [-8.35, 6.43, 9.85], [-5.57, 4.82, 12.1], [-7.01, 5.6, 14.39], [-8.41, 6.52, 16.74], [-8.31, 5.41, 19.12], [-8.35, 8.04, 7.56], [-6.96, -0.8, 9.85], [-6.96, 7.23, 12.1], [-8.39, 8.02, 14.4], [-6.98, -0.78, 16.81], [-5.6, -1.28, 20.38], [-1.39, 0.81, 7.56], [-2.78, 1.61, 9.85], [0.0, 0.0, 12.1], [-1.37, 0.9, 14.33], [-2.84, 1.69, 16.64], [-1.57, 0.4, 18.63], [-2.78, 3.22, 7.56], [-4.17, 4.02, 9.85], [-1.39, 2.41, 12.1], [-2.77, 3.26, 14.36], [-4.26, 4.02, 16.57], [-4.03, 3.23, 20.15], [-4.17, 5.63, 7.56], [-5.56, 6.43, 9.85], [-2.78, 4.82, 12.1], [-4.2, 5.62, 14.3], [-5.62, 6.51, 16.58], [-5.64, 5.34, 18.92], [-5.56, 8.04, 7.56], [-4.17, -0.8, 9.85], [-4.17, 7.23, 12.1], [-5.65, 8.02, 14.29], [-4.22, -0.77, 16.68], [-5.53, 8.15, 20.16], [-8.35, -1.6, 7.56], [-9.74, -0.8, 9.85], [-9.74, 7.23, 12.1], [-8.35, -1.58, 14.4], [-9.73, -0.77, 16.85], [-10.38, 7.16, 18.95], [-9.74, 0.81, 7.56], [-1.39, 4.02, 9.85], [-8.35, 0.0, 12.1], [-9.69, 0.8, 14.4], [-1.27, 3.99, 16.67], [-9.56, -0.37, 19.68], [-11.13, 3.22, 7.56], [-2.78, 6.43, 9.85], [-9.74, 2.41, 12.1], [-11.04, 3.18, 14.3], [-2.65, 6.38, 16.38], [-2.87, 4.92, 18.56], [-2.78, 8.04, 7.56], [-4.17, 8.84, 9.85], [-11.13, 4.82, 12.1], [-2.76, 8.04, 14.27], [-4.24, 8.85, 16.33], [-3.62, 7.45, 18.51], [-1.22, 0.19, 35.67], [-10.22, 4.45, 34.97], [-3.17, 7.45, 35.32], [-6.28, 8.01, 34.87], [-3.48, 0.91, 34.25], [-8.39, 6.31, 34.48], [-11.35, 6.78, 34.09], [-6.18, -0.91, 33.7], [-4.43, 8.4, 33.05], [-0.72, 1.62, 33.0], [-4.06, -0.61, 32.35], [-6.79, 6.49, 32.27], [-9.57, 5.98, 32.05], [-8.09, -1.42, 31.98], [-2.5, 1.12, 31.21], [-2.78, 8.83, 31.13], [-5.99, -0.83, 30.64], [-5.71, 8.13, 30.16], [-8.0, 6.45, 29.97], [-9.41, -0.52, 29.91], [-10.43, 7.08, 29.11], [-3.5, 7.34, 29.06], [-5.79, 5.66, 28.86], [-1.38, 0.14, 28.41], [-8.68, 5.02, 27.88], [-7.63, 7.86, 27.81], [-9.01, -1.55, 27.17], [-11.66, 5.5, 27.01], [-4.74, 7.25, 26.77], [-3.28, -0.11, 26.6], [-9.51, 7.38, 25.98], [-7.07, 5.4, 25.84], [-1.05, 0.15, 25.37], [-9.94, 4.63, 24.89], [-3.0, 7.39, 24.74], [-6.65, 7.98, 24.67], [-3.47, 0.92, 23.87], [-8.43, 6.36, 23.74], [-11.3, 6.78, 23.57], [-6.35, -0.84, 23.2], [-4.35, 8.38, 22.74], [-0.55, 1.57, 22.58], [-4.02, -0.83, 22.1], [-6.85, 6.14, 21.34], [-9.62, 6.04, 21.45], [-7.9, -1.29, 21.14], [-2.6, 1.15, 20.9], [-2.76, 8.94, 20.51], [-2.61, 5.01, 35.67], [-8.83, -0.37, 34.97], [-1.78, 2.63, 35.32], [-4.89, 3.19, 34.87], [-4.87, 5.73, 34.25], [-7.0, 1.49, 34.48], [-9.96, 1.96, 34.09], [-7.57, 3.91, 33.7], [-3.04, 3.58, 33.05], [-2.11, 6.44, 33.0], [-5.46, 4.21, 32.35], [-5.4, 1.67, 32.27], [-8.18, 1.16, 32.05], [-9.49, 3.4, 31.98], [-3.9, 5.94, 31.21], [-1.39, 4.01, 31.13], [-7.38, 3.99, 30.64], [-4.32, 3.31, 30.16], [-6.61, 1.63, 29.97], [-10.8, 4.3, 29.91], [-9.04, 2.26, 29.11], [-2.1, 2.52, 29.06], [-4.4, 0.84, 28.86], [-2.77, 4.96, 28.41], [-7.29, 0.2, 27.88], [-6.24, 3.04, 27.81], [-10.4, 3.27, 27.17], [-10.27, 0.68, 27.01], [-3.35, 2.43, 26.77], [-4.67, 4.71, 26.6], [-8.11, 2.58, 25.98], [-5.67, 0.58, 25.85], [-2.45, 4.98, 25.36], [-8.55, -0.18, 24.91], [-1.6, 2.57, 24.74], [-5.26, 3.18, 24.65], [-4.88, 5.76, 23.83], [-7.06, 1.55, 23.77], [-9.91, 1.98, 23.59], [-7.7, 3.97, 23.16], [-2.98, 3.56, 22.77], [-1.96, 6.39, 22.58], [-5.38, 4.03, 22.01], [-5.47, 1.32, 21.45], [-8.24, 1.23, 21.48], [-9.27, 3.52, 21.12], [-3.94, 5.99, 20.82], [-1.4, 4.03, 20.58]], "largest_force_eV_per_A": 0.062}, "notes_on_the_results": {"warnings": ["The joined cell has rearranged, moving an atom of Pt in Pt by 2.3 Å, and another search could end elsewhere.", "The crystals have begun to react or mix, and the values include that. These atoms have lost at least half of their shortest bonds to their own crystal, and are bonded to the other: 1 Pt of Pt (from Pt to Si)."]}, "run_times": ["structure search with the learned potential PET-MAD and D3 (186 atoms): 742 s on 16 vCPUs (AMD EPYC).", "r²SCAN+rVV10 relaxation of a slab in our DFT code, 7 runs (90 to 186 atoms): 142 to 1,787 s each on 16 vCPUs (AMD EPYC, Intel Xeon).", "r²SCAN+rVV10 single point of a slab in our DFT code, 3 runs (186 atoms): 347 to 558 s each on 60 vCPUs (Intel Xeon).", "r²SCAN+rVV10 single point of a slab in our DFT code, 4 runs (90 to 96 atoms): 122 to 270 s each on 16 vCPUs (AMD EPYC, Intel Xeon)."]}